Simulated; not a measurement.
{"formula": "Ti3InB", "space_group": "Pm-3m", "property": "magnetic ground state among collinear orders", "method": {"name": "r²SCAN", "program": "dft", "known_error": "On metals with no moment on V to Ni or in an f shell in our tests, it told rightly whether a magnet has a net moment or is an antiferromagnet in 4 of 7, gave moments to 7 of 18 that have no magnetic order, and made weak magnets' moments several times too large. Its competing phases and elements may have used any of our builds. Put on one zero, their energies agreed within 0.13 meV per atom in nine of ten, but about one magnetic run in fifty ended in another state."}, "notes": ["The moments are spins alone, and a site's is that within a sphere whose radius is about 0.4 of its atom's shortest bond."], "caution": "Some of these results are doubtful; see the notes after them.", "values": {"magnetic_order": "antiferromagnetic", "kind_of_order_is_decided_in_this_method": true, "net_moment_μB_per_formula_unit": 0.0, "site_moments_μB": {"Ti": [0.2, -0.2]}, "list_of_orders": [{"order": "the ground state's order (spins opposed in half of the Ti–Ti pairs at 3.05 Å)", "energy_meV_per_magnetic_atom": -4.8}, {"order": "no moments", "energy_meV_per_magnetic_atom": 0}]}, "structure": {"cell": {"a": 4.32}, "sites": [["Ti", "3c", 0, 0.5, 0.5], ["In", "1a", 0, 0, 0], ["B", "1b", 0.5, 0.5, 0.5]], "relaxed_in": "r²SCAN", "starting_structure": "a calculated one, made by putting other elements into a structure from the Materials Project or the Crystallography Open Database and relaxing it with the learned potential PET-OMat"}, "ground_state": {"method": "r²SCAN", "program": "dft", "energy_above_hull_meV_per_atom": 21}, "notes_on_the_results": {"notes": ["By their coarse meshes of k-points, the list's energies can be several meV off.", "Spins are opposed in half of the Ti–Ti pairs at 3.05 Å and in all at 4.32 Å. The spins form alternating (111) layers, 2.5 Å apart. DFT often gives a metal weak moments that the real one lacks, so this one's may not be real.", "This is the lowest state found from six collinear starts. The list's distances and energies, per Ti, are from rougher runs with fewer k-points, on the structure relaxed from parallel spins. With the two compared states relaxed and with the full k-points, this state lies 6.7 meV per Ti below the state without moments.", "In its magnetic order, a distortion strains the crystal by up to 0.3%, which is averaged out in the structure that is given."]}}